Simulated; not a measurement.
{"formula": "TlBrO4", "space_group": "Pnma", "property": "orbital make-up of the electronic states", "method": {"name": "r²SCAN, with Löwdin's projections of the states", "program": "our DFT code", "known_error": "In our tests on 61 crystals, our DFT code and VASP agreed within 0.05 eV on a centre and 1 point on a share nine times in ten, but another choice of orbitals often changes a share by 10 to 60% of itself, and typically moves a centre by 0.1 eV, or by 0.3 for an early metal's d and 0.7 for a metal's p."}, "notes": ["Our DFT code projects the states on free atoms' orbitals, made orthogonal by Löwdin's method, and our own script averages over energy, so counts and shares are approximate.", "A shell's centre is the mean energy of the middle 80% of its filled states, over all its element's atoms, and its marks are the means around their 10% and 90% points. Its count includes its share of the bonds, so a formally empty shell has one too.", "What a shell has below the lowest energy that is counted, as in the 2s bands of N, O and F, is left out, so its count can be short.", "Energies are from the valence-band top, and states are counted down to −12 eV, or −17 for Tl 6s. A shell may have gaps between its marks, so its centre is a mean and needn't be a level. Weight in a distant band can pull a mark far out, and the centre too.", "The shares of the highest filled and the lowest empty state are means over any states that are degenerate with them. Those within 0.3 eV can differ, since a flatter band nearby can outweigh that state.", "The rest of the states lies in shells that aren't named, such as most elements' outer s, or in no orbital, as between the atoms.", "These states are calculated without spin–orbit coupling, which would split Br 4p and Tl 6p.", "The remaining notes are on the crystal's structure and ground state.", "The gap in r²SCAN is typically 20 to 30% too narrow, by our tests."], "structure": {"cell": {"a": 9.224, "b": 6.049, "c": 7.655}, "sites": [["Tl", "4c", 0.1764, 0.25, 0.1662], ["Br", "4c", 0.0744, 0.25, 0.6842], ["O", "4c", 0.2127, 0.25, 0.5528], ["O", "4c", 0.4239, 0.25, 0.925], ["O", "8d", 0.0823, 0.0318, 0.8089]], "relaxed_in": "r²SCAN", "starting_structure": "a calculated one from the Open Quantum Materials Database"}, "values": {"filled_shells": {"Tl 6s": {"electrons_per_atom": 2.0, "centre_eV": -1.78, "lower_mark_eV": -3.7, "upper_mark_eV": -0.2}, "Tl 6p": {"electrons_per_atom": 0.4, "centre_eV": -3.36, "lower_mark_eV": -9.0, "upper_mark_eV": -1.5}, "Br 4p": {"electrons_per_atom": 1.7, "centre_eV": -6.55, "lower_mark_eV": -6.7, "upper_mark_eV": -5.5}, "O 2p": {"electrons_per_atom": 4.7, "centre_eV": -2.44, "lower_mark_eV": -6.6, "upper_mark_eV": -0.7}}, "shares_within_0.3_eV_of_the_valence_band_top_percent": {"O 2p": 56, "Tl 6s": 41, "Tl 6p": 1, "the rest": 2}, "shares_within_0.3_eV_of_the_conduction_band_bottom_percent": {"O 2p": 50, "Tl 6p": 19, "Tl 6s": 1, "Br 4p": 1, "the rest": 29}, "shares_of_the_highest_filled_state_percent": {"O 2p": 57, "Tl 6s": 42, "the rest": 1}, "shares_of_the_lowest_empty_state_percent": {"O 2p": 50, "Tl 6p": 19, "Tl 6s": 1, "the rest": 30}}, "ground_state": {"method": "r²SCAN", "program": "our DFT code", "energy_above_hull_meV_per_atom": 342, "magnetic_order": "none"}, "run_times": {"this_property": ["Our DFT code, r²SCAN single point with density of states (24 atoms, 48 k-points, 432-point k-mesh for the density of states): 34 s on 16 vCPUs (AMD EPYC)."]}}